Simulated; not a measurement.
{"formula": "La2AgSi", "space_group": "P2_1/m", "property": "magnetic moments under pressure", "method": {"name": "r²SCAN, from cells of slightly less and more volume with the shape and atoms relaxed, at 0 K", "program": "dft", "known_error": "In our tests of r²SCAN on three strongly magnetic metals, the net moment's fall with pressure was within 12% of the measured one in two of them, but three times too small in YFe₂, and in 29 crystals whose d ln m/d ln V was 1 or more, another meta-GGA found no magnetic order in half, and typically differed by a factor of two in the rest."}, "notes": ["The remaining notes are on the crystal's structure and ground state.", "r²SCAN can give a metal moments that are too large, or that the real one lacks, and can choose the wrong order."], "caution": "The crystal's structure or ground state is in some doubt; see the notes after the results.", "values": {"log_moment_slope_with_log_volume": 0.86, "hydrostatic_bulk_modulus_GPa": 55.9}, "structure": {"cell": {"a": 6.343, "b": 4.465, "c": 8.543, "beta": 113.06}, "sites": [["La", "2e", 0.2136, 0.25, 0.4357], ["La", "2e", 0.7194, 0.25, 0.9192], ["Ag", "2e", 0.6535, 0.25, 0.2748], ["Si", "2e", 0.1314, 0.25, 0.7916]], "relaxed_in": "r²SCAN", "starting_structure": "a calculated one from the Alexandria database"}, "ground_state": {"method": "r²SCAN", "program": "dft", "energy_above_hull_meV_per_atom": 53, "magnetic_order": "ferromagnetic", "kind_of_order_is_decided_in_this_method": false}, "notes_on_the_results": {"notes": ["With 2% less and more volume (steps of 0.02 in ln V), and the shape and atoms relaxed, in the same magnetic order, the pressure changes by +1.15 and −1.08 GPa, which is a bulk modulus of 55.9 GPa. Each 1% of volume changes a by 0.35%, b by 0.30% and c by 0.37%, and the angles too.", "The integral of the spin density's size, which is 0.25 μB per atom, changes by −1.90% when squeezed and by +1.53% when stretched, so d ln m/d ln V is 0.86. The net moment changes by −0.016 and +0.012 μB per formula unit.", "The remaining notes are on the crystal's structure and ground state.", "The magnetic order is undecided, since the lowest states are too close to rank with confidence."]}, "run_times": {"this_property": ["r²SCAN relaxation in a fixed cell, 9 runs (8 atoms, 420 k-points, spin-polarised): from 43 s to 1.9 min (both of those: 3 steps) on 16 vCPUs, summing to 12 min."]}}